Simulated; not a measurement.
{"material": "Sb on AlN(0001)", "family": "contacts to nitride semiconductors", "design": {"semiconductor": "AlN", "face": "(0001)", "contact": "Sb"}, "name": "Sb on AlN(0001)", "semiconductor": "AlN", "semiconductor_face": "(0001)", "contact": "Sb", "contact_structure": "arsenic type", "contact_space_group": "R-3m", "spin": "none, so any magnetic order is left out", "terminating_element": null, "segregated_element": null, "method": "Periodic cells of alternating semiconductor and contact, each with two interfaces and its own orientation of the contact, which takes the strain. The learned potential PET-MAD chose each cell's endings and arrangement. Our DFT code then relaxed all but the semiconductor's middle in r²SCAN (PAW, 480 eV). A barrier joins r²SCAN's Fermi level to the bulk's HSE06 band edges through the electrostatic potential in that middle, with spin–orbit coupling in the valence edge. It is the named face's, and the interface energy is the mean of that face's and the opposite one's. The interface energy is against the bulk semiconductor and the strained contact, whose strain energy is the learned potential's, at the chemical potentials given, which are in the middle of any range that is left free, and against the pure element for any added atoms. That with no reservoir has each cell at the potentials that favour it least, of those that the two crystals allow. A relaxation has settled once its forces are under 0.12 eV/Å and the next step promises under 0.03 eV, or once they are under 0.35 eV/Å and two steps have gained under 0.03 eV.", "check_against_measurements": {"summary": "This method failed its comparison with measurements on such contacts. Against published electron barriers of 13 contacts on GaN and AlN, it was 1.16 eV off (root mean square), though studies of n-type and p-type layers differ by more than that among themselves. Within one study, the difference between two contacts was 1.00 eV off, which is worse than the 0.42 eV of predicting none. AlGaN₂, BN, most compounds and interface energies are unchecked. That comparison came before the search was made to favour stoichiometric faces, and a rerun of most of its cases was still worse than predicting none. The calculated gaps of GaN and AlN are 3.15 and 5.61 eV, against a measured 3.43 (Liu et al., MRS Proceedings) and 6.02 (Physical Review B 82, 075208, 2010). So these values are this method's, and aren't known to be a real contact's.", "properties": {}}, "notes": ["with one cell, the barrier is that of the arrangement found, and another search could give a different one", "on this polar face the barrier is rough, as the potential's slope in the semiconductor's middle is followed in a straight line to the face", "every interface is clean and at 0 K; the search lets the outer 3 to 4 Å of each crystal mix, which for a reactive metal can take up most or all of the contact, as that may be only 11 Å thick", "the search is short and can miss the lowest arrangement, and the barriers have no image lowering or band bending", "the k-mesh is shifted to leave out the zone's centre, so states at a band's very edge aren't sampled; a negative barrier means that the Fermi level lies in the band, and its size is rough", "VASP supplied the band edges' small steps from the k-mesh to the true extrema, and the spin–orbit shift", "in choosing the cells, any more or less N than a stoichiometric face has was priced at whichever end of the semiconductor's range of chemical potentials favours it least", "the search could add or remove outer atoms, so the element that meets the contact needn't be the one that usually ends this face"], "electron_barrier_eV": 2.52, "hole_barrier_eV": 3.08, "hse06_band_gap_eV": 5.61, "interface_energy_J_per_m2": 1.71, "interface_energy_with_no_reservoir_J_per_m2": 1.71, "values_are": "means over the cells", "cells_without_a_result": 0, "barrier_standard_error_eV": 0.27, "barrier_standard_error_is": "from the 0.27 eV by which such a contact's cells usually scatter", "chemical_potentials_against_the_elements_eV": {"Al": -1.63, "N": -1.63, "Sb": 0.0}, "cells": [{"contact_face": "(0001)", "contact_strains_percent": [-5.3, -5.3], "area_angstrom2": 58.5, "formula": "Al63N63Sb28", "electron_barrier_eV": 2.52, "hole_barrier_eV": 3.08, "interface_energy_J_per_m2": 1.71, "rough_electron_barrier_at_the_opposite_face_eV": 2.28, "k_mesh": [4, 4, 1], "largest_force_eV_per_angstrom": 0.044, "relaxation_settled": true, "thickest_mixed_layer_angstrom": 0.0, "contact_atoms": 28, "contact_atoms_over_3.6_angstrom_from_the_semiconductors": 16, "structure_from_the_learned_potential": {"lattice_angstrom": [[-1.553, 8.069, 0.0], [-6.212, -5.38, 0.0], [-1.441, 1.775, 37.872]], "species": ["Sb", "Sb", "Sb", "Sb", "Sb", "Sb", "N", "N", "N", "N", "N", "N", "N", "Al", "Al", "Al", "Al", "Al", "Al", "Al", "N", "N", "N", "N", "N", "N", "N", "Al", "Al", "Al", "Al", "Al", "Al", "Al", "N", "N", "N", "N", "N", "N", "N", "Al", "Al", "Al", "Al", "Al", "Al", "Al", "N", "N", "N", "N", "N", "N", "N", "Al", "Al", "Al", "Al", "Al", "Al", "Al", "N", "N", "N", "N", "N", "N", "N", "Al", "Al", "Al", "Al", "Al", "Al", "Al", "N", "N", "N", "N", "N", "N", "N", "Al", "Al", "Al", "Al", "Al", "Al", "Al", "N", "N", "N", "N", "N", "N", "N", "Al", "Al", "Al", "Al", "Al", "Al", "Al", "N", "N", "N", "N", "N", "N", "N", "Al", "Al", "Al", "Al", "Al", "Al", "Al", "N", "N", "N", "N", "N", "N", "N", "Al", "Al", "Al", "Al", "Al", "Al", "Al", "Sb", "Sb", "Sb", "Sb", "Sb", "Sb", "Sb", "Sb", "Sb", "Sb", "Sb", "Sb", "Sb", "Sb", "Sb", "Sb", "Sb", "Sb", "Sb", "Sb", "Sb", "Sb"], "cartesian_positions_angstrom": [[-3.269, 0.021, -12.417], [-1.445, 2.827, -12.427], [-4.753, 2.542, -12.421], [-4.711, -2.544, -12.418], [-2.945, 5.356, -12.414], [-7.706, 2.547, -12.387], [-3.1, 5.371, -10.272], [-4.672, 2.685, -10.273], [-1.55, 2.688, -10.273], [-4.662, -2.684, -10.271], [-3.111, -0.004, -10.268], [-1.552, 8.059, -10.244], [-6.212, -0.001, -10.158], [-4.662, 4.48, -9.679], [-3.108, 1.796, -9.67], [-6.21, -3.592, -9.661], [-1.558, -0.903, -9.659], [-4.709, -0.869, -9.653], [-1.501, 4.505, -9.655], [-6.214, 1.732, -9.646], [-4.659, 4.482, -7.798], [-3.106, 1.789, -7.791], [-6.214, -3.584, -7.784], [-1.552, -0.898, -7.784], [-1.574, 4.47, -7.763], [-4.639, -0.91, -7.761], [-6.21, 1.814, -7.755], [-6.212, -0.002, -7.199], [-3.109, 5.375, -7.164], [-4.656, -2.692, -7.164], [-4.659, 2.692, -7.164], [-1.558, 2.69, -7.162], [-3.106, -0.004, -7.161], [-7.763, 2.691, -7.161], [-4.659, -2.696, -5.278], [-6.212, -0.002, -5.291], [-3.104, 0.001, -5.276], [-4.654, 2.691, -5.278], [-0.004, 0.0, -5.276], [-1.553, 2.685, -5.277], [-3.11, 5.38, -5.278], [-6.213, -3.588, -4.672], [-1.551, 4.484, -4.681], [-4.663, -0.897, -4.681], [-6.212, 1.789, -4.682], [-1.554, -0.897, -4.672], [-3.105, 1.793, -4.671], [-4.659, 4.482, -4.67], [-6.212, -3.586, -2.781], [-1.553, 4.483, -2.781], [-4.659, -0.897, -2.781], [-6.212, 1.793, -2.781], [-1.553, -0.897, -2.781], [-3.106, 1.793, -2.781], [-4.659, 4.483, -2.781], [-4.659, -2.69, -2.193], [-6.212, 0.0, -2.193], [-3.106, 0.0, -2.193], [-4.659, 2.69, -2.193], [0.0, 0.0, -2.193], [-1.553, 2.69, -2.193], [-3.106, 5.38, -2.193], [-4.659, -2.69, -0.294], [-6.212, 0.0, -0.294], [-3.106, 0.0, -0.294], [-4.659, 2.69, -0.294], [0.0, 0.0, -0.294], [-1.553, 2.69, -0.294], [-3.106, 5.38, -0.294], [-6.212, -3.586, 0.294], [-1.553, 4.483, 0.294], [-4.659, -0.897, 0.294], [-6.212, 1.793, 0.294], [-1.553, -0.897, 0.294], [-3.106, 1.793, 0.294], [-4.659, 4.483, 0.294], [-6.212, -3.586, 2.193], [-1.553, 4.483, 2.193], [-4.659, -0.897, 2.193], [-6.212, 1.793, 2.193], [-1.553, -0.897, 2.193], [-3.106, 1.793, 2.193], [-4.659, 4.483, 2.193], [-4.659, -2.69, 2.781], [-6.212, 0.0, 2.781], [-3.106, 0.0, 2.781], [-4.659, 2.69, 2.781], [0.0, 0.0, 2.781], [-1.553, 2.69, 2.781], [-3.106, 5.38, 2.781], [-4.66, -2.687, 4.706], [-6.209, 0.0, 4.705], [-3.108, -0.002, 4.705], [-4.659, 2.691, 4.684], [0.0, 0.0, 4.683], [-1.554, 2.689, 4.684], [-3.105, 5.379, 4.684], [-6.221, -3.591, 5.258], [-1.559, 4.479, 5.256], [-4.659, -0.896, 5.275], [-6.212, 1.804, 5.258], [-1.544, -0.901, 5.257], [-3.107, 1.801, 5.256], [-4.652, 4.481, 5.256], [-4.647, 4.477, 7.168], [-3.104, 1.807, 7.168], [-1.564, 4.479, 7.168], [-1.536, -0.904, 7.17], [-6.212, 1.813, 7.17], [-6.227, -3.596, 7.17], [-4.658, -0.896, 7.247], [-3.061, 0.025, 7.7], [-4.66, -2.739, 7.699], [-6.254, 0.028, 7.7], [-3.106, 5.378, 7.756], [-1.554, 2.694, 7.755], [-4.655, 2.692, 7.756], [0.0, 0.001, 7.764], [-3.084, 0.014, 9.629], [-4.658, -2.712, 9.629], [-6.234, 0.014, 9.629], [-4.664, 2.698, 9.674], [-3.098, 5.384, 9.675], [-1.556, 2.684, 9.674], [-6.212, -5.378, 9.691], [-4.659, -0.894, 9.798], [-3.116, 1.796, 10.274], [-4.653, 4.494, 10.275], [-1.549, 4.476, 10.276], [-6.212, -3.581, 10.282], [-1.556, -0.897, 10.284], [-6.209, 1.793, 10.284], [-4.729, 4.722, 12.999], [-3.281, 1.603, 12.997], [-1.31, 4.416, 13.002], [-6.031, -3.406, 13.014], [-6.137, 1.535, 13.016], [-1.804, -0.836, 13.019], [-4.649, -0.909, 16.237], [-5.445, 3.131, 16.248], [-1.545, 1.762, 16.25], [-2.309, 5.824, 16.248], [-7.756, 2.677, 17.901], [-4.64, 5.379, 17.865], [-6.971, -1.37, 17.863], [-3.89, 1.335, 17.864], [-5.423, -3.157, 20.416], [-2.332, -0.46, 20.411], [-6.212, 0.868, 20.41], [-3.095, 3.577, 20.424], [-2.334, 5.818, 22.046], [-5.423, 3.107, 22.037], [-1.54, 1.776, 22.036], [-4.66, -0.914, 22.051]]}, "structure_relaxed_in_r2scan": {"lattice_angstrom": [[-1.553, 8.069, 0.0], [-6.212, -5.38, 0.0], [-1.342, 1.9, 38.019]], "species": ["Sb", "Sb", "Sb", "Sb", "Sb", "Sb", "N", "N", "N", "N", "N", "N", "N", "Al", "Al", "Al", "Al", "Al", "Al", "Al", "N", "N", "N", "N", "N", "N", "N", "Al", "Al", "Al", "Al", "Al", "Al", "Al", "N", "N", "N", "N", "N", "N", "N", "Al", "Al", "Al", "Al", "Al", "Al", "Al", "N", "N", "N", "N", "N", "N", "N", "Al", "Al", "Al", "Al", "Al", "Al", "Al", "N", "N", "N", "N", "N", "N", "N", "Al", "Al", "Al", "Al", "Al", "Al", "Al", "N", "N", "N", "N", "N", "N", "N", "Al", "Al", "Al", "Al", "Al", "Al", "Al", "N", "N", "N", "N", "N", "N", "N", "Al", "Al", "Al", "Al", "Al", "Al", "Al", "N", "N", "N", "N", "N", "N", "N", "Al", "Al", "Al", "Al", "Al", "Al", "Al", "N", "N", "N", "N", "N", "N", "N", "Al", "Al", "Al", "Al", "Al", "Al", "Al", "Sb", "Sb", "Sb", "Sb", "Sb", "Sb", "Sb", "Sb", "Sb", "Sb", "Sb", "Sb", "Sb", "Sb", "Sb", "Sb", "Sb", "Sb", "Sb", "Sb", "Sb", "Sb"], "cartesian_positions_angstrom": [[-3.324, 0.028, -12.428], [-1.417, 2.877, -12.45], [-4.776, 2.525, -12.435], [-4.741, -2.488, -12.423], [-2.892, 5.368, -12.418], [-7.679, 2.514, -12.402], [-3.092, 5.378, -10.257], [-4.673, 2.687, -10.258], [-1.547, 2.696, -10.26], [-4.662, -2.672, -10.254], [-3.114, -0.001, -10.255], [-1.548, 8.062, -10.223], [-6.211, 0.004, -10.061], [-4.66, 4.486, -9.69], [-3.105, 1.8, -9.676], [-6.21, -3.586, -9.665], [-1.556, -0.895, -9.66], [-4.699, -0.867, -9.64], [-1.507, 4.504, -9.644], [-6.213, 1.747, -9.63], [-4.657, 4.484, -7.79], [-3.106, 1.789, -7.78], [-6.214, -3.58, -7.771], [-1.551, -0.896, -7.769], [-1.582, 4.469, -7.737], [-4.631, -0.912, -7.734], [-6.208, 1.825, -7.728], [-6.212, -0.001, -7.22], [-3.112, 5.378, -7.163], [-4.653, -2.693, -7.164], [-4.654, 2.697, -7.165], [-1.558, 2.69, -7.162], [-3.103, -0.002, -7.16], [-7.763, 2.696, -7.162], [-4.658, -2.697, -5.269], [-6.212, -0.001, -5.289], [-3.103, 0.004, -5.266], [-4.651, 2.694, -5.269], [-0.004, 0.002, -5.267], [-1.552, 2.686, -5.268], [-3.112, 5.384, -5.268], [-6.212, -3.588, -4.675], [-1.549, 4.486, -4.688], [-4.663, -0.895, -4.688], [-6.21, 1.789, -4.69], [-1.554, -0.894, -4.674], [-3.104, 1.794, -4.673], [-4.658, 4.483, -4.672], [-6.212, -3.586, -2.781], [-1.553, 4.483, -2.781], [-4.659, -0.897, -2.781], [-6.212, 1.793, -2.781], [-1.553, -0.897, -2.781], [-3.106, 1.793, -2.781], [-4.659, 4.483, -2.781], [-4.659, -2.69, -2.193], [-6.212, 0.0, -2.193], [-3.106, 0.0, -2.193], [-4.659, 2.69, -2.193], [0.0, 0.0, -2.193], [-1.553, 2.69, -2.193], [-3.106, 5.38, -2.193], [-4.659, -2.69, -0.294], [-6.212, 0.0, -0.294], [-3.106, 0.0, -0.294], [-4.659, 2.69, -0.294], [0.0, 0.0, -0.294], [-1.553, 2.69, -0.294], [-3.106, 5.38, -0.294], [-6.212, -3.586, 0.294], [-1.553, 4.483, 0.294], [-4.659, -0.897, 0.294], [-6.212, 1.793, 0.294], [-1.553, -0.897, 0.294], [-3.106, 1.793, 0.294], [-4.659, 4.483, 0.294], [-6.212, -3.586, 2.193], [-1.553, 4.483, 2.193], [-4.659, -0.897, 2.193], [-6.212, 1.793, 2.193], [-1.553, -0.897, 2.193], [-3.106, 1.793, 2.193], [-4.659, 4.483, 2.193], [-4.659, -2.69, 2.781], [-6.212, 0.0, 2.781], [-3.106, 0.0, 2.781], [-4.659, 2.69, 2.781], [0.0, 0.0, 2.781], [-1.553, 2.69, 2.781], [-3.106, 5.38, 2.781], [-4.662, -2.693, 4.683], [-6.214, -0.002, 4.683], [-3.107, -0.003, 4.683], [-4.661, 2.688, 4.677], [-0.002, -0.003, 4.676], [-1.555, 2.686, 4.676], [-3.108, 5.377, 4.676], [-6.218, -3.592, 5.27], [-1.558, 4.478, 5.268], [-4.66, -0.9, 5.27], [-6.214, 1.796, 5.269], [-1.551, -0.901, 5.27], [-3.109, 1.794, 5.268], [-4.658, 4.48, 5.27], [-4.659, 4.478, 7.167], [-3.11, 1.792, 7.165], [-1.562, 4.474, 7.164], [-1.55, -0.905, 7.168], [-6.217, 1.796, 7.166], [-6.221, -3.597, 7.167], [-4.662, -0.904, 7.179], [-3.096, 0.002, 7.738], [-4.665, -2.712, 7.742], [-6.23, 0.003, 7.732], [-3.108, 5.373, 7.774], [-1.558, 2.682, 7.772], [-4.662, 2.687, 7.771], [-0.004, -0.006, 7.779], [-3.111, -0.007, 9.642], [-4.669, -2.699, 9.65], [-6.219, -0.006, 9.631], [-4.668, 2.695, 9.667], [-3.098, 5.371, 9.672], [-1.563, 2.67, 9.668], [-6.216, -5.391, 9.682], [-4.667, -0.901, 10.05], [-3.124, 1.787, 10.289], [-4.658, 4.488, 10.292], [-1.548, 4.462, 10.287], [-6.221, -3.597, 10.302], [-1.561, -0.908, 10.299], [-6.209, 1.782, 10.289], [-4.774, 4.743, 12.992], [-3.263, 1.636, 12.991], [-1.259, 4.389, 12.978], [-6.049, -3.47, 13.017], [-6.086, 1.478, 12.983], [-1.844, -0.841, 12.999], [-4.67, -1.005, 16.265], [-5.447, 3.023, 16.269], [-1.571, 1.643, 16.266], [-2.348, 5.717, 16.238], [-7.774, 2.559, 17.907], [-4.669, 5.28, 17.88], [-7.005, -1.472, 17.853], [-3.906, 1.223, 17.898], [-5.34, -2.949, 20.653], [-2.247, -0.28, 20.658], [-6.124, 1.072, 20.684], [-3.018, 3.798, 20.7], [-2.243, 6.024, 22.316], [-5.351, 3.323, 22.278], [-1.463, 1.968, 22.253], [-4.575, -0.724, 22.298]]}}], "run_times": ["structure search with the learned potential PET-MAD (154 atoms): 604 s on 16 vCPUs (Intel Xeon).", "r²SCAN relaxation in our DFT code (154 atoms): 190 s on 16 vCPUs (AMD EPYC).", "r²SCAN single point in our DFT code (154 atoms): 517 s on 16 vCPUs (AMD EPYC)."]}